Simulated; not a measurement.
{"formula": "ZnZr4N2S", "space_group": "P-6m2", "property": "orbital make-up of the electronic states", "method": {"name": "r²SCAN, with Löwdin's projections of the states", "program": "our DFT code", "known_error": "In our tests on 61 crystals, our DFT code and VASP agreed within 0.05 eV on a centre and 1 point on a share nine times in ten, but another choice of orbitals often changes a share by 10 to 60% of itself, and typically moves a centre by 0.1 eV, or by 0.3 for an early metal's d and 0.7 for a metal's p."}, "notes": ["Our DFT code projects the states on free atoms' orbitals, made orthogonal by Löwdin's method, and our own script averages over energy, so counts and shares are approximate.", "A shell's centre is the mean energy of the middle 80% of its filled states, over all its element's atoms, and its marks are the means around their 10% and 90% points. Its count includes its share of the bonds, so a formally empty shell has one too.", "What a shell has below the lowest energy that is counted, as in the 2s bands of N, O and F, is left out, so its count can be short.", "In our tests against measurement (in arXiv:1505.05245 and arXiv:2007.11150), r²SCAN put the d states of Zn and Cd 1.6 to 3.2 eV too high.", "Energies are from the Fermi level, and states are counted down to −12 eV, or −17 for Zn 3d. A shell may have gaps between its marks, so its centre is a mean and needn't be a level. Weight in a distant band can pull a mark far out, and the centre too.", "Densities of states are of both spins, and are converged to about 5%, except beside narrow peaks and in dips. Those at the Fermi level are averaged over about 0.1 eV, so beside a steep edge they take in its tail.", "The rest of the states lies in shells that aren't named, such as most elements' outer s, or in no orbital, as between the atoms. Most metals' empty p shells aren't projected on, so their neighbours' counts and shares take in part of that weight."], "structure": {"cell": {"a": 3.332, "c": 12.949}, "sites": [["Zn", "1a", 0, 0, 0], ["Zr", "2g", 0, 0, 0.3601], ["Zr", "2h", "1/3", "2/3", 0.171], ["N", "2i", "2/3", "1/3", 0.2614], ["S", "1d", "1/3", "2/3", 0.5]], "relaxed_in": "r²SCAN", "starting_structure": "a calculated one from the Open Quantum Materials Database"}, "values": {"filled_shells": {"Zn 3d": {"electrons_per_atom": 9.9, "centre_eV": -6.95, "lower_mark_eV": -7.1, "upper_mark_eV": -6.8}, "Zr 4d": {"electrons_per_atom": 2.8, "centre_eV": -3.06, "lower_mark_eV": -6.3, "upper_mark_eV": -0.5}, "N 2p": {"electrons_per_atom": 4.1, "centre_eV": -5.4, "lower_mark_eV": -6.4, "upper_mark_eV": -4.4}, "S 3p": {"electrons_per_atom": 4.6, "centre_eV": -5.62, "lower_mark_eV": -7.3, "upper_mark_eV": -3.7}}, "states_at_the_fermi_level_per_eV_per_atom": 0.3, "mean_states_per_eV_per_atom_in_ranges_from_the_fermi_level": {"−1.5 to 0 eV": 0.43, "−0.3 to 0 eV": 0.29, "0 to 0.3 eV": 0.32, "0 to 1.5 eV": 0.5}, "shares_at_the_fermi_level_percent": {"Zr 4d": 84, "N 2p": 4, "S 3p": 3, "the rest": 8}, "states_at_the_fermi_level_per_eV_per_atom_of_its_element": {"Zn 3d": 0.011, "Zr 4d": 0.51, "N 2p": 0.052, "S 3p": 0.063}}, "ground_state": {"method": "r²SCAN", "program": "our DFT code", "energy_above_hull_meV_per_atom": 88, "magnetic_order": "none"}, "notes_on_the_results": {"notes": ["Within 1.5 eV of the Fermi level the density of states, per eV and atom and averaged over about 0.1 eV, is highest (0.81) at +1.25 eV. Within 1.5 eV of the Fermi level it is lowest (0.24) at −1.15 eV."]}, "run_times": {"this_property": ["Our DFT code, r²SCAN single point with density of states (8 atoms, 432 k-points, 2,645-point k-mesh for the density of states): 46 s on 4 vCPUs (AMD EPYC)."]}}